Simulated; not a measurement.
{"formula": "YCuZnP2", "space_group": "P3m1", "property": "electronic permittivity and Born charges", "method": {"name": "HSE06 perturbation theory, with the ions held, on the structure from r²SCAN", "program": "dft", "known_error": "In our tests of HSE06 on 19 crystals without moments, the electronic permittivity was typically 2% from the measured one, and at worst 35% too low."}, "notes": ["The indices and the reflectance, at normal incidence, hold well below the gap and above the vibrations, and the polarisability is by Clausius and Mossotti's relation. A single permittivity is a mean over directions, and the single index and the reflectance follow from the mean electronic permittivity. The principal indices are listed lowest first, and the birefringence is their spread.", "Tensors have x along a and y in the plane of a and b, and a Born tensor is that of the atom at its site's listed position, with a row for each direction of the field. An element's sites are numbered in the structure's order.", "The structure's stability wasn't tested in HSE06."], "caution": "Some of these results are doubtful; see the notes after them.", "values": {"electronic_permittivity": 13.3, "refractive_index": 3.65, "principal_refractive_indices": [3.589, 3.589, 3.755], "birefringence": 0.166, "reflectance_below_the_gap": 0.324, "electronic_polarisability_Å3_per_formula_unit": 17.0, "electronic_permittivity_tensor": [[12.9, 0, 0], [0, 12.9, 0], [0, 0, 14.1]], "born_charges_e": [{"site": "Y", "mean": 4.07, "tensor": [[4.02, 0, 0], [0, 4.02, 0], [0, 0, 4.16]]}, {"site": "Cu", "mean": 0.39, "tensor": [[0.32, 0, 0], [0, 0.32, 0], [0, 0, 0.53]]}, {"site": "Zn", "mean": 2.09, "tensor": [[1.95, 0, 0], [0, 1.95, 0], [0, 0, 2.37]]}, {"site": "P1", "mean": -3.47, "tensor": [[-3.46, 0, 0], [0, -3.46, 0], [0, 0, -3.47]]}, {"site": "P2", "mean": -3.08, "tensor": [[-2.83, 0, 0], [0, -2.83, 0], [0, 0, -3.58]]}]}, "structure": {"cell": {"a": 3.954, "c": 6.54}, "sites": [["Y", "1a", 0, 0, 0], ["Cu", "1b", "1/3", "2/3", 0.3443], ["Zn", "1c", "2/3", "1/3", 0.6078], ["P", "1b", "1/3", "2/3", 0.7277], ["P", "1c", "2/3", "1/3", 0.2415]], "relaxed_in": "r²SCAN", "starting_structure": "a calculated one from the Materials Project"}, "ground_state": {"method": "r²SCAN", "program": "dft", "energy_above_hull_meV_per_atom": 0, "magnetic_order": "none"}, "notes_on_the_results": {"notes": ["Where the gap without exact exchange is narrow or closed, as it is here, HSE06's electronic permittivity can be far off.", "The remaining notes are on the crystal's structure and ground state.", "In r²SCAN, a gap as narrow as this crystal's is often half the real one, or less."]}, "run_times": {"this_property": ["HSE06 single point (5 atoms, 144 k-points): 13 s on 16 vCPUs (AMD EPYC).", "HSE06 DFPT permittivity and Born charges with their ground state (5 atoms, 144 k-points, 1,568-point non-uniform k-mesh for the field's response in a reduced basis, 18-point k-mesh for the exact exchange in that response): 5.4 min on 32 vCPUs (AMD EPYC).", "Together these used 2.9 vCPU-hours."]}}